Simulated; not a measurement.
{"formula": "KCr(C2O4)2·2H2O", "space_group": "C2/m", "property": "Bader charges", "method": {"name": "r²SCAN+U (U = 1 eV on Cr), with Bader's analysis of the density", "program": "our DFT code", "known_error": "In our tests on over 100 crystals, our DFT code's and VASP's mean charges of an element differed by 0.01 e in the median, and by about 0.3 e at most, in perchlorates, where our DFT code's match a calculation with all the electrons."}, "notes": ["A Bader charge is not an oxidation state: in a salt it's usually smaller, and in an alloy it also counts how the atoms share the space.", "Our own script averages the atoms' charges, and gives any maximum of the density on a bond between two like atoms of a non-metal or metalloid to those atoms.", "The remaining notes are on the crystal's structure and ground state.", "In our tests on oxides, the gap in r²SCAN with a U missed measured ones by 0.5 eV on average, and was about as often too wide as too narrow.", "r²SCAN+U can choose the wrong magnetic order, or give one to a crystal that really has none."], "caution": "The crystal's structure or ground state is in some doubt; see the notes after the results.", "values": {"mean_charges_e": {"K": 0.91, "Cr": 1.94, "H": 0.66, "C": 1.73, "O": -1.24}, "mean_basin_volumes_Å3": {"K": 21.2, "Cr": 7.8, "H": 1.5, "C": 5.4, "O": 16.7}}, "structure": {"cell": {"a": 6.593, "b": 7.164, "c": 9.932, "beta": 91.36}, "sites": [["K", "2a", 0, 0, 0], ["Cr", "2d", 0, 0.5, 0.5], ["H", "8j", 0.1503, 0.1129, 0.4013], ["C", "8j", 0.1298, 0.3915, 0.2466], ["O", "4i", 0.2085, 0, 0.4449], ["O", "8j", 0.0624, 0.3194, 0.3574], ["O", "8j", 0.1907, 0.3032, 0.1512]], "relaxed_in": "r²SCAN+U (U = 1 eV on Cr)", "starting_structure": "a measured one from the Crystallography Open Database"}, "ground_state": {"method": "r²SCAN+U", "program": "our DFT code", "energy_above_hull_meV_per_atom": 54, "magnetic_order": "ferromagnetic", "kind_of_order_is_decided_in_this_method": false}, "notes_on_the_results": {"notes": ["The basins leave out 5% of the cell, where the density is under 0.001 electrons per bohr³.", "The remaining notes are on the crystal's structure and ground state.", "The magnetic order is undecided, since the lowest states are too close to rank with confidence.", "The gap depends on the order: in r²SCAN+U and on the same k-points, another state, with opposed spins and no net moment, has a gap that is 0.08 eV wider."]}, "run_times": {"this_property": ["Our DFT code, r²SCAN+U single point with Bader charges (20 atoms, 180 k-points, spin-polarised): 21 s on 16 vCPUs (AMD EPYC)."]}}